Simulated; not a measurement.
{"formula": "Li3TmBi2Se6", "space_group": "C2/m", "property": "effective masses", "method": {"name": "r²SCAN without spin–orbit coupling or phonons, as the bare bands' conductivity masses, averaged over each edge's carriers at 300 K", "program": "Our DFT code and BoltzTraP2 26.3.1", "known_error": "Without spin–orbit coupling, masses in compounds of Tl, Pb, Bi, Po or At can be far off, and in our tests on two lead chalcogenides were about four times the measured ones or more."}, "notes": ["A carrier's mass is the harmonic mean over directions.", "The distance to the next band is the least at one k-point, among the states within 0.1 eV of the edge.", "Spin–orbit coupling on its heavy atoms can change the masses markedly.", "Real 4f levels, which are left out, can lie within the gap, and then take the place of a band edge.", "Coordinates of k are in the reciprocal axes of the conventional cell.", "The remaining notes are on the crystal's structure and ground state.", "Tm is calculated as trivalent, with its 4f electrons held in the core, so their moment and levels are left out. Its PAW file is pslibrary's, regenerated with an added f projector that was set by agreement with VASP.", "Tm's empty 4f level may really lie below the conduction band, and narrow the gap.", "Without spin–orbit coupling, the gap in r²SCAN of a compound of Pb, Bi or Po can be far wider than the real one, as it is in PbTe and Bi₂Te₃.", "With spin–orbit coupling a gap in r²SCAN is usually too narrow, so it needn't be nearer the real one than the gap without.", "The ground state's values with spin–orbit coupling are our DFT code's without it, plus the changes that VASP finds in r²SCAN, since our DFT code can't add it with our PAW files that hold 4f electrons in the core."], "caution": "The crystal's structure or ground state is in some doubt; see the notes after the results.", "structure": {"cell": {"a": 7.081, "b": 12.288, "c": 6.964, "beta": 109.81}, "sites": [["Li", "2a", 0, 0, 0], ["Li", "4g", 0, 0.3216, 0], ["Tm", "2d", 0, 0.5, 0.5], ["Bi", "4h", 0, 0.1652, 0.5], ["Se", "4i", 0.2617, 0, 0.7562], ["Se", "8j", 0.247, 0.3386, 0.7571]], "relaxed_in": "r²SCAN", "starting_structure": "a calculated one from the Alexandria database"}, "values": {"electron_mass_mₑ": 0.43, "electron_masses_by_direction_mₑ": {"at 3° from a": 0.3, "along b": 0.31, "at 3° from the normal to the ab plane": 3.5}, "electron_density_of_states_mass_mₑ": 0.9, "effective_density_of_conduction_states_at_300_K_per_cm3": 2.1e+19, "conduction_bottom_at": "near k = (0, 0, 0.2)", "distance_to_the_next_conduction_band_eV": 0.53, "hole_mass_mₑ": 0.39, "hole_masses_by_direction_mₑ": {"at 11° from a": 0.18, "at 11° from the normal to the ab plane": 0.74, "along b": 1.2}, "hole_density_of_states_mass_mₑ": 0.55, "effective_density_of_valence_states_at_300_K_per_cm3": 1e+19, "valence_top_at": "zone-boundary point k = (0, 1, 0)", "distance_to_the_next_valence_band_eV": 0.52}, "ground_state": {"method": "r²SCAN", "program": "our DFT code", "energy_above_hull_meV_per_atom": 6, "magnetic_order_without_4f_moments": "none"}, "notes_on_the_results": {"notes": ["The remaining notes are on the crystal's structure and ground state.", "The ground state's band edges weren't searched for again with spin–orbit coupling, so its gap with that may be too wide."]}, "run_times": {"this_property": ["Our DFT code, r²SCAN single point with band energies, 6 runs (12 atoms, 36 k-points): from 10 s (bands at 64 k-points) to 29 s (bands at 320 k-points) on 16 vCPUs (Intel Xeon), summing to 2.0 min.", "Our DFT code, r²SCAN single point with band energies (12 atoms, 36 k-points, bands at 1 k-point): 11 s on 4 vCPUs (Intel Xeon).", "BoltzTraP2, band interpolation and Boltzmann transport (12 atoms, 4 bands, 708 irreducible k-points): 33 s on 4 vCPUs (Intel Xeon).", "Together these used 35 vCPU-minutes."]}}